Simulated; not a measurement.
{"formula": "FeTiO3", "space_group": "Pnma", "property": "electronic permittivity and Born charges", "method": {"name": "HSE06 perturbation theory, with the ions held, on the structure from r²SCAN+U (U = 2.5 eV on Fe and 1.4 eV on Ti), in its magnetic order", "program": "dft", "known_error": "In our tests of HSE06 on 15 magnetic insulators, beside four in which it gave no value or didn't finish, the electronic permittivity was typically 6% from the measured one, and no crystal's mean error was much over 10%, except in two compounds of Eu, whose values were 20 and 51% too high."}, "notes": ["The indices and the reflectance, at normal incidence, hold well below the gap and above the vibrations, and the polarisability is by Clausius and Mossotti's relation. A single permittivity is a mean over directions, and the single index and the reflectance follow from the mean electronic permittivity. The principal indices are listed lowest first, and the birefringence is their spread.", "Tensors have x along a and y in the plane of a and b, and a Born tensor is that of the atom at its site's listed position, with a row for each direction of the field. An element's sites are numbered in the structure's order.", "The remaining notes are on the crystal's structure and ground state.", "In our tests on oxides, the gap in r²SCAN with a U missed measured ones by 0.5 eV on average, and was about as often too wide as too narrow.", "r²SCAN+U can choose the wrong magnetic order, or give one to a crystal that really has none."], "caution": "Some of these results are doubtful; see the notes after them.", "structure": {"cell": {"a": 5.224, "b": 7.477, "c": 5.193}, "sites": [["Fe", "4c", 0.0374, 0.25, 0.5108], ["Ti", "4a", 0, 0, 0], ["O", "4c", 0.4395, 0.25, 0.6056], ["O", "8d", 0.1794, 0.5573, 0.6743]], "relaxed_in": "r²SCAN+U (U = 2.5 eV on Fe and 1.4 eV on Ti)", "starting_structure": "a calculated one from the Open Quantum Materials Database"}, "values": {"electronic_permittivity": 6.11, "refractive_index": 2.47, "principal_refractive_indices": [2.458, 2.479, 2.48], "birefringence": 0.022, "reflectance_below_the_gap": 0.18, "electronic_polarisability_Å3_per_formula_unit": 7.63, "electronic_permittivity_tensor": [[6.15, 0, 0], [0, 6.14, 0], [0, 0, 6.04]], "born_charges_e": [{"site": "Fe", "mean": 2.43, "tensor": [[2.3, 0, 0.3], [0, 2.78, 0], [0.27, 0, 2.21]]}, {"site": "Ti", "mean": 6.65, "tensor": [[6.9, -0.22, -0.44], [-0.39, 6.33, -0.4], [0.84, 0.56, 6.71]]}, {"site": "O1", "mean": -2.92, "tensor": [[-2.05, 0, -0.27], [0, -4.59, 0], [0.02, 0, -2.12]]}, {"site": "O2", "mean": -3.08, "tensor": [[-3.57, 0.21, 1.43], [0.22, -2.26, 0.17], [1.33, 0.1, -3.4]]}]}, "measured": ["Measured on FeTiO3 (ilmenite, R-3): refractive index 2.7 (at 589 nm, in the basal plane)."], "ground_state": {"method": "r²SCAN+U", "program": "dft", "energy_above_hull_meV_per_atom": 63, "magnetic_order": "antiferromagnetic"}, "notes_on_the_results": {"notes": ["Where the gap without exact exchange is narrow or closed, as it is here, HSE06's electronic permittivity can be far off.", "The structure's stability wasn't tested in HSE06. In r²SCAN+U a vibration at Γ is imaginary, at 127i cm⁻¹.", "The remaining notes are on the crystal's structure and ground state.", "The crystal lies 63 meV per atom above another structure of this formula, one from the Materials Project in space group P-1."]}, "run_times": {"this_property": ["HSE06 single point (20 atoms, 24 k-points, spin-polarised): 1.8 min on 16 vCPUs (Intel Xeon).", "HSE06 DFPT permittivity and Born charges with their ground state (20 atoms, 24 k-points, further k-points of its own for the field's response, spin-polarised): 15 min on 16 vCPUs (Intel Xeon).", "Together these used 4.5 vCPU-hours."]}}